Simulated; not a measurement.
{"formula": "Cu2Ga2Te3S", "space_group": "C2", "property": "point defect", "of": {"defect": "V on Cu's site"}, "method": {"name": "r²SCAN+rVV10 supercell at one k-point, searched from several starting structures in PBEsol, corrected for its size, and set against HSE06's band edges", "program": "VASP 6.6.1, with our DFT code for the band edges and the permittivity, and pydefect 0.10.1 for the correction", "known_error": "Twenty-nine levels of Ti to Cu, nearly all in tetrahedral semiconductors, were 0.2 eV from measured ones on average, but both in gaps of over 3.5 eV were 0.8 too high; formation energies were 0.5 eV off for Schottky and Frenkel pairs, nearly all in halides, and a like calculation of neutral oxygen vacancies was 0.8 eV off."}, "notes": ["Charges from +4 to −4 were calculated, in a supercell of 48 atoms whose images lie 10.9 Å apart. There, at one mean-value k-point, away from Γ, VASP relaxed 54 defect structures with PBEsol, and then, with r²SCAN+rVV10, the best at each charge that the defect held. A relaxation stops, often at its first step in the second functional, once it is predicted to gain under 4 meV more in the first or 8 meV in the second, and that gain is counted. One that runs out of steps may have up to 50 meV left. The size correction (after Kumagai and Oba) uses a static permittivity of 12.4 to 13.4 by axis.", "The remaining notes are on the crystal's structure and ground state.", "r²SCAN+rVV10 puts Cu's and Ag's filled d levels too high, so such a compound's gap is typically 0.6 to 1.1 eV too narrow, and can close."], "caution": "Some of these results are doubtful; see the notes after them.", "values": {"host_band_gap_eV": 1.48, "stable_charges": [2, 1, 0, -2], "transition_levels": [{"charges": "+2/+1", "above_valence_band_eV": 0.11, "below_conduction_band_eV": 1.37}, {"charges": "+1/0", "above_valence_band_eV": 1.19, "below_conduction_band_eV": 0.29}, {"charges": "0/-2", "above_valence_band_eV": 1.47, "below_conduction_band_eV": 0.01}], "formation_energy_with_fermi_level_at_valence_band_top_eV": {"+2": 0.98, "+1": 1.09, "0": 2.28, "-1": 3.87, "-2": 5.21, "-3": 7.23}, "formation_energy_with_fermi_level_in_mid_gap_eV": 1.83, "growth_for_these_energies": {"favours_the_defect": "most", "chemical_potentials_from_elements_at_0_K_eV": {"V": -1.47, "Cu": -0.02}, "in_equilibrium_with": ["the phases into which the crystal would decompose, in its place", "solid CuGaS₂ from the Materials Project", "solid CuGaTe₂ from the Materials Project", "solid Cu₃Ga from the Materials Project", "solid GaTe from the Materials Project", "solid V₃S₄ from the Materials Project"]}, "unpaired_electrons": {"+2": 2, "+1": 3, "0": 4, "-2": 4}, "capture_of_a_carrier": {"charge_before": 0, "captures": "hole", "zero_phonon_line_eV": 1.19, "relaxation_energy_eV": 0.11, "mean_phonon_energy_meV": null, "huang_rhys_factor": null, "classical_barrier_to_nonradiative_capture_eV": null, "emission_peak_if_radiative_eV": 1.08, "emission_width_at_300_K_eV": 0.18}}, "structure": {"cell": {"a": 12.885, "b": 5.837, "c": 5.816, "beta": 116.17}, "sites": [["Cu", "4c", 0.113, 0, 0.8357], ["Ga", "4c", 0.1194, 0.4545, 0.3866], ["Te", "2a", 0, 0.7312, 0], ["Te", "4c", 0.2495, 0.7221, 0.7656], ["S", "2b", 0, 0.2252, 0.5]], "relaxed_in": "r²SCAN+rVV10", "starting_structure": "a calculated one, made by putting other elements into a structure from the Materials Project or the Crystallography Open Database and relaxing it with the learned potential PET-OMat"}, "ground_state": {"method": "r²SCAN+rVV10", "program": "our DFT code", "energy_above_hull_meV_per_atom": 29, "magnetic_order": "none"}, "notes_on_the_results": {"notes": ["Aligned by the mean electrostatic potential, HSE06's valence-band top lies 0.46 eV below r²SCAN+rVV10's, and its conduction-band bottom 0.20 eV above r²SCAN+rVV10's, whose gap is 0.81 eV with the supercell's settings. These values leave out spin–orbit coupling, which narrows the ground state's gap by 0.09 eV. Unless it is said below, a deep level stays put while those edges move, so its depth changes by that edge's shift.", "The level (0/−2) takes more than one electron at once (negative U), and there the charge −1 lies 0.13 eV higher.", "At a charge of +2, with two unpaired electrons and 79% of the atoms' spin on one V, it has 1 S at 2.34 Å and 3 Te at 2.67 Å, where Cu had 1 S at 2.27 Å and 3 Te at 2.55 to 2.59 Å. At a charge of +1, with three unpaired electrons and 89% of the atoms' spin on one V, it has 1 S at 2.36 Å and 3 Te at 2.70 to 2.74 Å, where Cu had 1 S at 2.27 Å and 3 Te at 2.55 to 2.59 Å, and lies 0.3 Å off the site. At a charge of 0, with four unpaired electrons and 83% of the atoms' spin on one V, it has 1 S at 2.35 Å and 3 Te at 2.71 to 2.74 Å, where Cu had 1 S at 2.27 Å and 3 Te at 2.55 to 2.59 Å, and lies 0.3 Å off the site. At a charge of −2, with four unpaired electrons and 81% of the atoms' spin on one V, it has 1 S at 2.40 Å, 1 Ga at 2.51 Å and 3 Te at 2.70 to 2.73 Å, where Cu had 1 S at 2.27 Å and 3 Te at 2.55 to 2.59 Å, and one Ga atom has moved 1.4 Å towards the defect's site.", "These energies put the crystal 29 meV per atom above its competing phases of other formulas, which is within the functional's error, so it is taken as level with them, which narrows the chemical potentials' range or fixes them.", "At a charge of 0 the defect can capture a hole from the valence-band top, which frees 1.19 eV. The atoms then move, by 2.5 amu^½ Å in mass-weighted distance, and give 0.11 eV to phonons, so the emission peaks at 1.08 eV. Of that relaxation, 0.04 eV is the correction for the cell's size, mostly for the ions' polarisation beyond it. The motion and its forces are only those within the cell. They relax too little within the cell for the phonons' energy to be told from noise, but by a classical estimate the band is 0.18 eV wide at half its height at 300 K. As it came, that energy is 20 meV, for a Huang–Rhys factor of 5.5, which is only for information. The two states' parabolas cross 2.6 eV up, which is the classical barrier to capture without light. Any error in HSE06's gap passes into these energies. This isn't the light of a transition within V's own d or f shells, which wasn't calculated. With so little relaxation the barrier can't be told from noise either. In our tests in GaN, this method's emission peaks were 0.15 to 0.9 eV too low.", "Where V has a partly filled d or f shell, its levels are less sure, since r²SCAN misplaces such a shell. That near the valence-band top, and at so high a charge, (+2/+1) may not lie in the gap at all, given the error of the correction for the cell's size. That near the conduction-band bottom, and at so high a charge, (0/−2) may not lie in the gap at all, given the error of the correction for the cell's size.", "These numbers aren't settled, and are only for information. With the Fermi level at the valence-band top, the formation energy came out at 3.38 eV at a charge of +4.", "With the Fermi level at the valence-band top, the formation energy is 9.35 eV at a charge of −4. By these runs that charge is never stable, and in a larger cell the defect may not keep it.", "At a charge of −3, where it isn't stable, the last carriers may be the band's own, which only so small a cell holds near the defect. The level (+2/+1) lies inside r²SCAN's own valence band, and would leave the gap if it moved with that edge to HSE06's. The level (0/−2) lies inside r²SCAN's own conduction band, and would leave the gap if it moved with that edge to HSE06's. Only the nearest neighbours are listed, so longer bonds may be left out."]}, "run_times": {"this_property": ["Our DFT code, r²SCAN single point, 2 runs (8 atoms): 10 s (48 k-points) and 20 s (200 k-points) on 4 vCPUs (AMD EPYC).", "Our DFT code, r²SCAN single point with band energies, 2 runs (8 atoms): 8 s (5×5×5 k-mesh, bands at 4 k-points) and 17 s (135 k-points, bands at 179 k-points) on 16 vCPUs.", "Our DFT code, r²SCAN single point with band energies (8 atoms, 135 k-points, bands at 5 k-points): 18 s on 4 vCPUs (AMD EPYC).", "Our DFT code, HSE06 single point with band energies (8 atoms, 75 k-points, bands at 2 k-points): 91 s on 16 vCPUs (AMD EPYC).", "Our DFT code, r²SCAN DFPT Γ-point phonons, permittivity and Born charges with their ground state (8 atoms, 135 k-points, 320-point k-mesh for the density and further k-points of its own for the field's response): 5.6 min on 4 vCPUs (AMD EPYC 9R45).", "pydefect, finite-size charge corrections, 62 runs: 2 to 3 s each on 4 vCPUs, summing to 2.1 min.", "Its runs, timed or not, include those on the perfect crystal, and any on an element, but not those behind its hull of competing phases."]}}